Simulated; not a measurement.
{"formula": "AlWO4", "space_group": "Cmmm", "property": "band gap", "method": {"name": "HSE06, without phonons or spin–orbit coupling", "program": "dft", "known_error": "In our one test on a magnet of a 4d or 5d metal HSE06's gap was about 2 eV wider than the measured one, and in 44 magnetic insulators of 3d metals it missed by 0.7 eV on average."}, "notes": ["Whether the gap is direct is judged in the zone of the magnetic cell, which is twice as large as the crystal's primitive cell and folds its bands.", "Spin–orbit coupling, which is left out, may change this gap.", "An atomic sphere holds only a third to three quarters of a 4d or 5d ion's spin.", "The remaining notes are on the crystal's structure and ground state.", "A measured crystal that otherwise matches it is reported with a distortion to a lower symmetry, which the calculated one lacks.", "The gap in r²SCAN+U may be too narrow, but a U on Mo or W can also open a gap in a crystal that is really a metal.", "The magnetic orders were compared without spin–orbit coupling, which is strong on W, and can change which is lowest.", "r²SCAN+U can choose the wrong magnetic order, or give one to a crystal that really has none.", "A U can give moments to a compound with one d electron that really has none, as it does the metal SrVO₃, and VO₂, whose ions really pair."], "caution": "Some of these results are doubtful; see the notes after them.", "values": {"band_gap_eV": 1.76, "gap_type": "indirect", "least_direct_gap_eV": 1.98, "band_gap_with_spin_orbit_eV": null, "sizes_of_the_largest_moments_within_atomic_spheres_μB": {"W": 0.35}}, "structure": {"cell": {"a": 6.304, "b": 6.467, "c": 2.961}, "sites": [["Al", "2a", 0, 0, 0], ["W", "2c", 0.5, 0, 0.5], ["O", "4h", 0.1973, 0, 0.5], ["O", "4i", 0, 0.2906, 0]], "relaxed_in": "r²SCAN+U (U = 3 eV on W)", "starting_structure": "a calculated one from the Materials Project"}, "ground_state": {"method": "r²SCAN+U", "program": "dft", "energy_above_hull_meV_per_atom": 7, "band_gap_eV": 2.06, "band_gap_with_spin_orbit_eV": 2.0, "magnetic_order": "antiferromagnetic"}, "notes_on_the_results": {"notes": ["HSE06 can hold up moments and open a false gap in a compound of a 4d or 5d metal that is really a metal, as many ruthenates and molybdates are.", "HSE06 with spin–orbit coupling isn't set up here for magnets. The change that the coupling makes in r²SCAN+U would leave a gap of 1.70 eV, but what it does to this partly filled shell there needn't hold in HSE06.", "The remaining notes are on the crystal's structure and ground state.", "The crystal lies 7 meV per atom above another structure of this formula, a measured one (COD 1544388) in space group C2/m.", "Two compounds that might be among its lowest competing phases, W₈O₂₁ (from the Materials Project, space group Pbam, with 116 atoms in its primitive cell) and W₂₅O₇₃ (from the Materials Project, space group P2/c, with 196 atoms in its primitive cell), went uncalculated, so the energy above the hull may be too low.", "A U works against bonds between atoms of Mo or W, and favours moments in their place: in our tests with r²SCAN, it removed the pairs of MoO₂'s measured structure, and took the real La₂Mo₂O₇ from 9 to 67 meV per atom above the hull. Here such atoms have moments and lie near enough to bond, so those moments, the structure and any gap may be false, and the crystal may seem more stable than it is."]}, "run_times": {"this_property": ["HSE06 single point with band energies, 2 runs (12 atoms, 4×4×4 k-mesh, bands at 1 k-point, spin-polarised): 55 to 56 s each on 16 vCPUs (AMD EPYC).", "PBEsol+U single point, 2 runs (12 atoms, 3×3×3 k-mesh, spin-polarised): 4 s each on 4 vCPUs (Intel Xeon).", "PBEsol+U search for the lowest filling of the orbitals (12 atoms, 3×3×3 k-mesh, spin-polarised, light settings): 17 s on 4 vCPUs (AMD EPYC).", "Together these used 31 vCPU-minutes."]}}